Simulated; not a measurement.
{"material": "P4/mmm MnPt(110) on P6/mmm AlB₂(10-11)", "family": "joints between two conductors", "design": {"substrate": "AlB2", "film": "MnPt", "fit": 1}, "method": "One abrupt interface between two stoichiometric slabs in vacuum, at 0 K, with the film strained to the substrate. Indices are on the axes of each space group's standard setting. Each crystal was relaxed beforehand in r²SCAN+rVV10 in VASP. The learned potential PET-MAD ranked its faces and endings, and with D3 chose the arrangement, and but for magnetic metals and some other magnets set the film's thinning and inner displacements and each slab's far face, which DFT holds as they are. r²SCAN+rVV10 in our DFT code (PAW, 480 eV, dipole correction) relaxed up to 6 Å on each side of the interface, and the same atoms of each slab alone, for up to three pairs of endings. The values are those of the pair with the highest work of separation less the cost of its two cuts, which is the potential's less what the bare slabs gain in DFT.", "check_against_measurements": {"summary": "The works were compared with published values for 30 pairs. The 6 pairs of solid elements, whose values rest on estimated surface energies, were 0.27 J/m² off (root mean square), but the 24 of a metal on a carbide, nitride or boride, mostly measured as liquid drops and then raised by 28% (the median by which the solid metals' calculated surface energies exceed their liquids' measured surface tensions), were 1.3 J/m² too high on average, and their differences hardly beat predicting none (1.15 against 1.26 J/m²). The work functions of 41 faces, nearly all of elements, were 0.31 eV off, and 0.11 eV too low on average. Works between other compounds, and the distance, are unchecked. About a fifth of the library was added after this comparison: most of its magnets, ordered alloys and semimetals, every crystal of over 24 atoms, and those with Pr, Nd or a noble gas.", "properties": {"work of separation": {"bar": "missed, with an error in a change of 1.18 J/m², against a bar of 0.45 and 1.44 for predicting no change", "least_change_taken_as_resolved": "1.45 J/m²"}, "contact potential": {"bar": "missed, with an error in a change of 0.41 eV, against a bar of 0.30 and 0.82 for predicting no change", "least_change_taken_as_resolved": "0.45 eV"}}}, "warnings": ["r²SCAN often makes a magnetic metal's moments too large, as it may MnPt's.", "Nothing tests how far the two crystals would react in time, or whether this interface could be grown. Other faces, endings or oxygen contents can give very different values."], "substrate": {"formula": "AlB2", "space_group": "P6/mmm", "lattice_lengths_A": [2.988, 2.988, 3.265], "face": "(10-11)", "cells_in_the_ending": 1, "outer_planes_before_relaxing": "B, Al at 0.3 Å, B at 0.7 Å, B at 2.0 Å", "on_the_relaxed_bare_face": "each element's outermost atom lies at a depth of 0.0 Å for Al and 0.0 Å for B", "bare_work_function_eV": 4.49}, "film": {"formula": "MnPt", "space_group": "P4/mmm", "lattice_lengths_A": [2.826, 2.826, 3.649], "face": "(110)", "cells_in_the_ending": 1, "outer_planes_before_relaxing": "MnPt, MnPt at 2.0 Å", "on_the_relaxed_bare_face": "each element's outermost atom lies at a depth of 0.0 Å for Mn and 0.2 Å for Pt", "note": "The lattice lengths are the unstrained crystal's, and the bare levels the strained film's.", "bare_work_function_eV": 4.46}, "fit": "4 cells of MnPt(110) on 5 of AlB₂(10-11), with [1-10] along [10-1-2], in 62.2 Å² and 138 atoms; the film is strained by +4.3% and +2.4% in the plane and −3.6% along its normal", "values": {"work_of_separation_J_per_m2": 3.38, "shortest_distance_across_A": 2.18, "contact_potential_eV": -0.03}, "standard_errors": {}, "definitions": {"work_of_separation_J_per_m2": "The energy to part the interface into two relaxed slabs, with the film still strained.", "shortest_distance_across_A": "The shortest distance between an atom of the substrate and one of the film.", "contact_potential_eV": "The film's work function less the substrate's, on the bare faces that join."}, "search": ["the learned potential PET-MAD, with D3's dispersion, relaxed 32 placings, and has a work of separation of 4.66 J/m² for this one", "AlB₂ ends, before relaxing and in one cell of its face, in B, Al at 0.3 Å, B at 0.7 Å, B at 2.0 Å", "MnPt ends, before relaxing and in one cell of its face, in MnPt, MnPt at 2.0 Å", "MnPt's (110) is (100) on the fcc-like axes that are often used for it", "the potential has no spin, and was given V in place of Mn", "in the search, magnetic MnPt kept its bulk's structure throughout"], "other_endings": [], "bonding": "shortest distance across 2.18 Å (Pt–B, the film's atom first); contacts within 1.17 times their covalent radii and 0.7 Å of both atoms' shortest: Pt–B 4.8 per nm² at 2.18–2.23 Å, Mn–B 11.2 per nm² at 2.25–2.61 Å, Pt–Al 9.6 per nm² at 2.40–2.87 Å, Mn–Al 6.4 per nm² at 2.66–2.81 Å", "magnetism": ["bulk MnPt is antiferromagnetic, with 4.0 µB on Mn, which came lowest from 6 collinear starts in VASP's r²SCAN before it was relaxed, by 72 meV for each magnetic atom; longer and non-collinear orders weren't tried, and the real crystal's may differ", "in our DFT code's spheres, which differ from VASP's, its magnetic atoms nearest the interface have 3.8 to 3.9 µB on Mn, against 4.3 µB on Mn at the bare face; inside the slab they have 4.0 µB on Mn", "MnPt's cells are counted as magnetic ones, and its slab's moments needn't cancel", "with spins started as in the bulk, the joined cell has −0.4 µB, and its parts −0.1"], "moments_of_the_structures_atoms_bohr_magnetons": [-0.0, -0.0, 0.0, -0.0, -0.0, 0.0, 0.0, -0.0, -0.0, -0.0, -0.0, 0.0, 0.0, -0.0, 0.0, 0.01, -0.01, -0.0, -0.0, -0.0, -0.0, 0.0, -0.0, 0.0, -0.0, -0.0, 0.0, -0.0, -0.0, -0.0, 0.0, 0.0, 0.0, 0.0, -0.01, -0.01, -0.0, -0.0, 0.0, 0.0, -0.0, 0.0, 0.0, -0.0, 0.0, 0.0, -0.0, 0.0, 0.0, 0.0, 0.0, 0.01, -0.01, -0.0, 0.0, -0.0, -0.0, 0.0, -0.0, 0.0, -0.0, -0.0, 0.0, -0.0, -0.0, 0.0, 0.0, 0.01, 0.0, 0.01, 0.0, -0.01, 0.0, -0.0, 0.0, 0.0, -0.0, -0.0, 0.0, -0.0, -0.0, 0.0, 0.0, 0.0, 0.0, -0.0, 0.0, 0.01, -0.01, -0.01, 0.01, -4.27, 4.06, -0.06, 0.04, -4.05, 4.05, -0.04, 0.07, -3.98, 3.75, 0.09, 0.01, -4.27, 4.06, -0.06, 0.04, -4.05, 4.04, -0.05, 0.07, -4.01, 3.91, 0.09, 0.01, -4.27, 4.06, -0.06, 0.04, -4.05, 4.04, -0.07, 0.08, -4.01, 3.89, 0.09, 0.01, -4.27, 4.06, -0.06, 0.04, -4.05, 4.05, -0.03, 0.07, -3.99, 3.77, 0.1], "structure": {"cell_A": [[0.0, 8.332, 0.0], [-7.471, -4.166, 0.0], [0.0, 0.0, 35.84]], "symbols": "B Al B B Al B B Al B B Al B B Al B B Al B B Al B B Al B B Al B B Al B B Al B B Al B B Al B B Al B B Al B B Al B B Al B B Al B B Al B B Al B B Al B B Al B B Al B B Al B B Al B B Al B B Al B B Al B B Al B B Al B Pt Mn Mn Pt Pt Mn Mn Pt Pt Mn Mn Pt Pt Mn Mn Pt Pt Mn Mn Pt Pt Mn Mn Pt Pt Mn Mn Pt Pt Mn Mn Pt Pt Mn Mn Pt Pt Mn Mn Pt Pt Mn Mn Pt Pt Mn Mn Pt", "substrate_atoms": 90, "positions_from_the_learned_potential_A": [[-5.98, 1.98, 6.94], [-4.49, 0.31, 7.09], [-4.48, 2.59, 7.46], [-4.48, 3.67, 8.83], [-5.98, 1.89, 9.17], [-4.48, 0.05, 9.48], [-4.48, 1.16, 10.82], [-4.48, 3.51, 11.17], [-5.98, 1.69, 11.5], [-5.98, 2.77, 12.86], [-4.49, 0.96, 13.19], [-4.48, 3.31, 13.52], [-5.97, 0.2, 14.84], [-5.97, 2.59, 15.19], [-4.51, 0.77, 15.53], [-4.56, 1.87, 16.88], [-5.97, 0.01, 17.21], [-6.09, 2.44, 17.43], [-2.99, 1.98, 6.94], [-1.5, 0.31, 7.09], [-1.5, 2.59, 7.46], [-1.49, 3.67, 8.83], [-2.99, 1.89, 9.17], [-1.49, 0.05, 9.48], [-1.49, 1.16, 10.82], [-1.49, 3.51, 11.17], [-2.99, 1.69, 11.5], [-2.99, 2.77, 12.86], [-1.5, 0.97, 13.17], [-1.5, 3.3, 13.5], [-2.99, 0.25, 14.85], [-3.0, 2.59, 15.22], [-1.51, 0.84, 15.5], [-1.53, 1.87, 16.94], [-2.92, 0.06, 17.11], [-3.08, 2.4, 17.57], [-4.49, -2.19, 6.94], [-2.99, 4.47, 7.09], [-2.99, -1.58, 7.46], [-2.99, -0.5, 8.83], [-4.48, -2.27, 9.17], [-2.99, 4.22, 9.48], [-2.99, 5.32, 10.82], [-2.99, -0.66, 11.17], [-4.48, -2.47, 11.5], [-4.48, -1.4, 12.86], [-2.99, 5.12, 13.18], [-2.99, -0.85, 13.52], [-4.48, 4.41, 14.85], [-4.47, -1.57, 15.22], [-2.96, 4.93, 15.53], [-2.93, 6.02, 16.86], [-4.54, 4.22, 17.13], [-4.39, -1.75, 17.55], [-0.0, 1.98, 6.94], [-5.98, 4.47, 7.09], [-5.98, -1.58, 7.46], [-5.97, -0.5, 8.83], [-0.0, 1.89, 9.17], [-5.97, 4.22, 9.48], [-5.98, -3.01, 10.82], [-5.98, -0.66, 11.17], [-7.47, -2.47, 11.5], [-0.0, 2.77, 12.86], [-5.98, -3.2, 13.18], [-5.97, -0.86, 13.5], [-7.47, -3.88, 14.83], [-0.0, 2.6, 15.21], [-5.96, 5.0, 15.5], [-5.94, -2.3, 16.94], [-0.01, 0.1, 17.04], [-7.47, -1.83, 17.62], [-1.5, 6.14, 6.94], [-0.01, 4.47, 7.09], [-0.0, 6.75, 7.46], [-7.47, 3.67, 8.83], [-1.49, 6.06, 9.17], [-7.47, 0.05, 9.48], [-7.47, 1.16, 10.82], [-0.0, 7.67, 11.17], [-1.49, 5.86, 11.5], [-1.49, 6.93, 12.86], [-0.01, 5.11, 13.17], [-0.0, 7.49, 13.52], [-1.5, 4.36, 14.84], [-1.51, 6.75, 15.18], [-0.0, 4.87, 15.49], [-0.01, 6.03, 16.69], [-1.5, 4.17, 17.22], [-1.4, 6.6, 17.4], [-3.69, 5.68, 28.9], [-1.82, -0.57, 28.9], [-1.82, 5.68, 26.97], [-3.69, -0.57, 26.97], [-3.69, 5.68, 25.04], [-1.82, -0.57, 25.04], [-1.82, 5.68, 23.12], [-3.69, -0.57, 23.12], [-3.69, 5.68, 21.19], [-1.82, -0.57, 21.19], [-1.82, 5.68, 19.27], [-3.69, -0.57, 19.27], [-3.69, 1.52, 28.9], [-1.82, 3.6, 28.9], [-1.82, 1.52, 26.97], [-3.69, 3.6, 26.97], [-3.69, 1.52, 25.04], [-1.82, 3.6, 25.04], [-1.82, 1.52, 23.12], [-3.69, 3.6, 23.12], [-3.69, 1.52, 21.19], [-1.82, 3.6, 21.19], [-1.82, 1.52, 19.27], [-3.69, 3.6, 19.27], [-7.42, -2.65, 28.9], [-5.55, -0.57, 28.9], [-5.55, -2.65, 26.97], [-7.42, -0.57, 26.97], [-7.42, -2.65, 25.04], [-5.55, -0.57, 25.04], [-5.55, -2.65, 23.12], [-7.42, -0.57, 23.12], [-7.42, -2.65, 21.19], [-5.55, -0.57, 21.19], [-5.55, -2.65, 19.27], [-7.42, -0.57, 19.27], [-7.42, 1.52, 28.9], [-5.55, 3.6, 28.9], [-5.55, 1.52, 26.97], [-7.42, 3.6, 26.97], [-7.42, 1.52, 25.04], [-5.55, 3.6, 25.04], [-5.55, 1.52, 23.12], [-7.42, 3.6, 23.12], [-7.42, 1.52, 21.19], [-5.55, 3.6, 21.19], [-5.55, 1.52, 19.27], [-7.42, 3.6, 19.27]], "relaxed_positions_A": [[-5.98, 1.98, 6.94], [-4.49, 0.31, 7.09], [-4.48, 2.59, 7.46], [-4.48, 3.67, 8.83], [-5.98, 1.89, 9.17], [-4.48, 0.05, 9.48], [-4.48, 1.16, 10.82], [-4.48, 3.51, 11.17], [-5.98, 1.69, 11.5], [-5.98, 2.77, 12.86], [-4.49, 0.97, 13.18], [-4.49, 3.33, 13.52], [-5.97, 0.24, 14.82], [-5.98, 2.6, 15.21], [-4.51, 0.79, 15.54], [-4.52, 1.91, 16.88], [-5.96, 0.06, 17.38], [-6.07, 2.44, 17.47], [-2.99, 1.98, 6.94], [-1.5, 0.31, 7.09], [-1.5, 2.59, 7.46], [-1.49, 3.67, 8.83], [-2.99, 1.89, 9.17], [-1.49, 0.05, 9.48], [-1.49, 1.16, 10.82], [-1.49, 3.51, 11.17], [-2.99, 1.69, 11.5], [-2.99, 2.77, 12.86], [-1.5, 0.99, 13.18], [-1.5, 3.32, 13.5], [-2.99, 0.27, 14.85], [-2.99, 2.63, 15.26], [-1.51, 0.84, 15.52], [-1.51, 1.92, 16.93], [-2.95, 0.03, 17.25], [-3.04, 2.4, 17.6], [-4.49, -2.19, 6.94], [-2.99, 4.47, 7.09], [-2.99, -1.58, 7.46], [-2.99, -0.5, 8.83], [-4.48, -2.27, 9.17], [-2.99, 4.22, 9.48], [-2.99, 5.32, 10.82], [-2.99, -0.66, 11.17], [-4.48, -2.47, 11.5], [-4.48, -1.4, 12.86], [-2.99, 5.13, 13.18], [-2.99, -0.83, 13.52], [-4.49, 4.42, 14.85], [-4.49, -1.54, 15.25], [-2.98, 4.95, 15.52], [-2.97, 6.07, 16.83], [-4.51, 4.21, 17.26], [-4.42, -1.76, 17.58], [-0.0, 1.98, 6.94], [-5.98, 4.47, 7.09], [-5.98, -1.58, 7.46], [-5.97, -0.5, 8.83], [0.0, 1.89, 9.17], [-5.97, 4.22, 9.48], [-5.98, -3.01, 10.82], [-5.98, -0.66, 11.17], [-7.47, -2.47, 11.5], [0.0, 2.77, 12.86], [-5.98, -3.18, 13.18], [-5.97, -0.85, 13.5], [-7.48, -3.88, 14.85], [-0.0, 2.65, 15.25], [-5.98, 5.01, 15.52], [-5.97, -2.25, 16.92], [-0.02, 0.09, 17.17], [-7.47, -1.76, 17.62], [-1.5, 6.14, 6.94], [-0.01, 4.47, 7.09], [-0.0, 6.75, 7.46], [-7.47, 3.67, 8.83], [-1.49, 6.06, 9.17], [-7.47, 0.05, 9.48], [-7.47, 1.16, 10.82], [0.0, 7.67, 11.17], [-1.49, 5.86, 11.5], [-1.49, 6.93, 12.86], [-0.0, 5.12, 13.16], [-0.0, 7.52, 13.52], [-1.5, 4.4, 14.81], [-1.5, 6.76, 15.2], [-0.01, 4.93, 15.47], [-0.01, 6.05, 16.71], [-1.51, 4.23, 17.39], [-1.43, 6.6, 17.43], [-3.68, 5.65, 29.11], [-1.81, -0.6, 29.11], [-1.81, 5.65, 27.18], [-3.68, -0.6, 27.18], [-3.68, 5.65, 25.25], [-1.81, -0.6, 25.25], [-1.82, 5.67, 23.3], [-3.68, -0.6, 23.31], [-3.74, 5.64, 21.39], [-1.84, -0.58, 21.32], [-1.92, 5.83, 19.48], [-3.93, -0.61, 19.42], [-3.68, 1.48, 29.11], [-1.81, 3.57, 29.11], [-1.81, 1.48, 27.18], [-3.68, 3.57, 27.18], [-3.68, 1.48, 25.25], [-1.81, 3.57, 25.25], [-1.81, 1.48, 23.33], [-3.68, 3.56, 23.32], [-3.62, 1.47, 21.38], [-1.77, 3.59, 21.42], [-1.71, 1.45, 19.34], [-3.44, 3.58, 19.41], [-7.42, -2.68, 29.11], [-5.55, -0.6, 29.11], [-5.55, -2.68, 27.18], [-7.42, -0.6, 27.18], [-7.42, -2.68, 25.25], [-5.55, -0.6, 25.25], [-5.56, -2.69, 23.32], [-7.41, -0.61, 23.35], [-7.43, -2.69, 21.39], [-5.61, -0.58, 21.41], [-5.68, -2.7, 19.35], [-7.45, -0.48, 19.39], [-7.42, 1.48, 29.11], [-5.55, 3.57, 29.11], [-5.55, 1.48, 27.18], [-7.42, 3.57, 27.18], [-7.42, 1.48, 25.25], [-5.55, 3.57, 25.25], [-5.54, 1.5, 23.3], [-7.42, 3.56, 23.31], [-7.41, 1.47, 21.4], [-5.5, 3.59, 21.33], [-5.41, 1.62, 19.48], [-7.37, 3.47, 19.44]], "largest_force_eV_per_A": 0.065}, "run_times": ["structure search with the learned potential PET-MAD and D3 (138 atoms): 185 s on 16 vCPUs (Intel Xeon).", "r²SCAN+rVV10 relaxation of a slab in our DFT code, 3 runs (48 to 138 atoms): 112 to 406 s each on 16 vCPUs (AMD EPYC, Intel Xeon).", "r²SCAN+rVV10 single point of a slab in our DFT code (138 atoms): 424 s on 60 vCPUs (Intel Xeon).", "r²SCAN+rVV10 single point of a slab in our DFT code, 2 runs (48 to 90 atoms): 60 to 118 s each on 16 vCPUs (Intel Xeon)."]}